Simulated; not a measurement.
{"formula": "TlHCO2", "space_group": "Pnna", "property": "point defect", "of": {"defect": "Pb on Tl's site"}, "method": {"name": "HSE06 supercell at one k-point, with the atoms held where r²SCAN left them after a search in PBEsol, and corrected for its size", "program": "VASP 6.6.1, with our DFT code for the band gap and the permittivities, and pydefect 0.10.1 for the correction"}, "notes": ["Charges from +1 to −1 were calculated, in a supercell of 80 atoms whose images lie 11.6 Å apart. There, at one mean-value k-point, away from Γ, VASP relaxed twelve defect structures with PBEsol, and then, with r²SCAN, the best at each charge that the defect held. A relaxation stops, often at its first step in the second functional, once it is predicted to gain under 4 meV more in the first or 8 meV in the second, and that gain is counted. One that runs out of steps may have up to 50 meV left. The size correction (after Kumagai and Oba) uses a static permittivity of 7 to 23 by axis.", "Spin–orbit coupling is left out, and could move a level in the 6p shell of Pb by half an eV or more, though hardly one in its 6s shell.", "Only the nearest neighbours are listed, so longer bonds may be left out.", "The remaining notes are on the crystal's structure and ground state.", "The gap in r²SCAN is typically 20 to 30% too narrow, by our tests.", "With spin–orbit coupling a gap in r²SCAN is usually too narrow, so it needn't be nearer the real one than the gap without."], "caution": "Some of these results are doubtful; see the notes after them.", "structure": {"cell": {"a": 6.759, "b": 7.926, "c": 5.814}, "sites": [["Tl", "4c", 0.25, 0, 0.2364], ["H", "4d", 0.6659, 0.25, 0.25], ["C", "4d", 0.8296, 0.25, 0.25], ["O", "8e", 0.0842, 0.6702, 0.592]], "relaxed_in": "r²SCAN", "starting_structure": "a calculated one from the Materials Project"}, "values": {"host_band_gap_eV": 4.41, "stable_charges": [1, 0, -1], "transition_levels": [{"charges": "+1/0", "above_valence_band_eV": 3.56, "below_conduction_band_eV": 0.85}, {"charges": "0/-1", "above_valence_band_eV": 3.66, "below_conduction_band_eV": 0.75}]}, "ground_state": {"method": "r²SCAN", "program": "our DFT code", "energy_above_hull_meV_per_atom": 106, "magnetic_order": "none"}, "notes_on_the_results": {"notes": ["VASP then ran HSE06 on three of the defect's structures and on the perfect cell, with the atoms held. Those are the states that were stable in r²SCAN or might become so, and the hybrid hasn't tested any other charge. The valence-band top is the perfect cell's highest level, moved by r²SCAN's step from its k-point to the true top, and the gap of 4.4 eV is HSE06's by our DFT code. These values leave out spin–orbit coupling, which narrows the ground state's gap by 0.26 eV.", "As the Fermi level rises through the gap, the defect's charge goes from +1 to 0, then −1. (+1/0) lies 3.56 eV above the valence-band top and 0.85 eV below the conduction-band bottom. (0/−1) lies 3.66 eV above the valence-band top and 0.75 eV below the conduction-band bottom.", "Counting from the valence-band top, the study from r²SCAN's energies, in the same gap, has (+1/0) at 3.39 eV; (0/−1) at 3.60 eV.", "At a charge of +1, it has 4 O at 2.34 to 2.52 Å, where Tl had 4 O at 2.59 to 2.76 Å. At a charge of 0, with one unpaired electron and 60% of the atoms' spin on one Pb, it has 4 O at 2.53 to 2.61 Å, where Tl had 4 O at 2.59 to 2.76 Å. At a charge of −1, it has 4 O at 2.57 to 2.64 Å, 1 H at 2.76 Å and 1 C at 2.94 Å, where Tl had 4 O at 2.59 to 2.76 Å (of which 2 O are now 4.08 to 4.15 Å away), and lies 1.5 Å off the site, and one O atom has moved 0.9 Å off its site.", "The charge 0 is stable by only 0.05 eV, which is within this method's error, so it may not be stable at all. In such a compound of Tl, HSE06's gap may be too wide as well as too narrow, and the levels' depths err with it.", "The remaining notes are on the crystal's structure and ground state.", "The crystal's relaxation began in space group Pna2_1 with 20 atoms in the primitive cell, and ended within 0.03 Å of the higher symmetry of space group Pnna."], "on_the_method": {"known_error": "Twenty donors' levels were 0.13 eV from measured ones on average, but the eight deeper than 0.1 eV were 0.3 off and the worst 1.2."}}, "run_times": {"this_property": ["Our DFT code, r²SCAN single point, 2 runs (20 atoms): 9 s (36 k-points) and 17 s (120 k-points) on 4 vCPUs (AMD EPYC).", "Our DFT code, HSE06 single point (20 atoms, 24 k-points): 33 s on 16 vCPUs (AMD EPYC).", "Our DFT code, r²SCAN single point with band energies (20 atoms, 64 k-points, bands at 4 k-points): 13 s on 4 vCPUs (AMD EPYC).", "Our DFT code, r²SCAN DFPT Γ-point phonons, permittivity and Born charges with their ground state (20 atoms, 36 k-points, further k-points of its own for the field's response): 43 s on 16 vCPUs (AMD EPYC).", "pydefect, finite-size charge corrections, 13 runs: 2 to 4 s each on 4 vCPUs (AMD EPYC), summing to 38 s.", "Its runs, timed or not, include those on the perfect crystal, and the semilocal search for the defect's structures."]}}